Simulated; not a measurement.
{"formula": "Pt2CrAl", "space_group": "P4/mmm", "property": "relaxed structure and formation energy", "method": {"name": "r²SCAN", "program": "our DFT code", "known_error": "On magnetic metals in our tests, it missed measured formation enthalpies by 0.08 eV per atom and volumes by 2% on average. Its competing phases and elements may have used any of our builds. Put on one zero, their energies agreed within 0.13 meV per atom in nine of ten, but about one magnetic run in fifty ended in another state."}, "notes": ["A learned potential took the relaxation's first steps, and DFT finished it. No distortion of lower symmetry was looked for, except any that an order of spins or orbitals brings, so the crystal may be unstable against one.", "The values with spin–orbit coupling rest on a further run, with no atom moved and the spins started along c. All the others leave it out. In our tests on six compounds, our DFT code and VASP differed by 0.01 eV per atom on average in the coupling's effect on the formation energy.", "The hull is built from a list of measured and predicted phases of these elements, in the same method. Most of those were relaxed by a learned potential and then loosely by DFT, which in a few left the potential's cell as it was.", "In our tests the cohesive energies of 22 transition metals missed by 0.4 eV per atom on average, and a compound carries its elements' errors in proportion.", "The states at the Fermi level are averaged over about 0.1 eV.", "r²SCAN puts the magnetic metals Cr, Fe and Co too low in energy beside many of their compounds, so one that has been made can seem unstable, most of all where that element is among its competing phases. In our tests, the formation energies of CoSb, Co₂P, Zr₂Co, HfCo₂, FeGe, FeSi and Cr₃Si lay about 0.1 to 0.2 eV per atom above measured ones, but those of Pt's alloys with Cr or Fe (CrPt₃, FePt, FePt₃ and Fe₃Pt) lay about as far below.", "r²SCAN can give a metal moments that are too large, or that the real one lacks, and can choose the wrong order."], "caution": "Some of these results are doubtful; see the notes after them.", "structure": {"cell": {"a": 4, "c": 3.656}, "sites": [["Pt", "2e", 0, 0.5, 0.5], ["Cr", "1a", 0, 0, 0], ["Al", "1c", 0.5, 0.5, 0]], "relaxed_in": "r²SCAN", "before_relaxation": {"source": "a calculated one from the Alexandria database", "space_group": "P4/mmm", "cell": {"a": 4.024, "c": 3.649}, "sites": [["Pt", "2e", 0, 0.5, 0.5], ["Cr", "1a", 0, 0, 0], ["Al", "1c", 0.5, 0.5, 0]]}}, "values": {"formation_energy_eV_per_atom": -0.733, "energy_above_hull_meV_per_atom": 61, "cohesive_energy_eV_per_atom": 5.34, "band_gap_eV": 0.0, "states_at_fermi_level_per_eV_per_atom": 0.26, "unenhanced_sommerfeld_coefficient_mJ_per_K2_per_mol_of_atoms": 0.62, "density_g_per_cm3": 13.32, "volume_Å3_per_atom": 14.62, "magnetic_order": "antiferromagnetic", "kind_of_order_is_decided_in_this_method": true, "net_moment_μB_per_formula_unit": 0.0, "formation_energy_with_spin_orbit_eV_per_atom": -0.713, "band_gap_with_spin_orbit_eV": 0.0, "states_at_fermi_level_with_spin_orbit_per_eV_per_atom": 0.22, "dimensions_of_bonding": 3, "is_polar": false, "nearest_neighbours_Å": {"Pt–Al": 2.71, "Pt–Cr": 2.71}, "neighbours": {"Pt": "4 Cr at 2.71 Å, 4 Al at 2.71 Å and 4 Pt at 2.83 Å [cuboctahedron]", "Cr": "8 Pt at 2.71 Å and 4 Al at 2.83 Å [cuboctahedron]", "Al": "8 Pt at 2.71 Å and 4 Cr at 2.83 Å [cuboctahedron]"}, "shortest_distances_of_other_pairs_Å": {"Cr–Cr": 3.66, "Al–Al": 3.66}, "lowest_mixture_of_other_formulas": [{"formula": "PtAl", "space_group": "P2_13", "share_of_atoms": 0.5, "formation_energy_eV_per_atom": -1.11, "structure_is_from": "the Materials Project"}, {"formula": "CrPt", "space_group": "P4/mmm", "share_of_atoms": 0.5, "formation_energy_eV_per_atom": -0.477, "structure_is_from": "the Materials Project"}], "energy_above_that_mixture_meV_per_atom": 61}, "notes_on_the_results": {"notes": ["The formation energy is relative to fcc Pt, antiferromagnetic bcc Cr and fcc Al.", "Another structure of this formula, one built by analogy with a form of Pt₂MnAl, in space group I4/mmm, lies 36 meV per atom below the crystal. That structure has a formation energy of −0.769 eV per atom and 14.5 Å³ per atom, and is listed with 4 atoms in its primitive cell. On its own mesh of k-points, that structure's gap is zero in r²SCAN.", "Against the structure on which the magnetic orders were first compared, the lowest one's relaxation strains the crystal by up to 1.7%.", "It has no gap, as the valence and conduction bands overlap, by at least 0.28 eV.", "With spin–orbit coupling it has no gap, as the valence and conduction bands overlap by at least 0.17 eV. Without it there is none, as they overlap by at least 0.28 eV. The two overlaps come from different k-points, so a change in them needn't all be the coupling's."]}, "run_times": {"relaxation_and_ground_state": ["The learned potential PET-OMat, first guess at the structure, which DFT may not use (4 atoms): 8 s on 4 vCPUs (Intel Xeon).", "Our DFT code, r²SCAN single point, 12 runs (spin-polarised): from 9 s (4 atoms, 144 k-points) to 34 s (16 atoms, 196 k-points, light settings) on 4 vCPUs (Intel Xeon), summing to 3.7 min.", "Our DFT code, r²SCAN single point, 3 runs (spin-polarised): from 9 s (16 atoms, 256 k-points, light settings) to 20 s (16 atoms, 192 k-points, light settings) on 16 vCPUs, summing to 48 s.", "Our DFT code, r²SCAN relaxation (4 atoms, 640 k-points, spin-polarised, 5 steps): 17 s on 4 vCPUs (Intel Xeon).", "Our DFT code, r²SCAN relaxation, 4 runs (spin-polarised): from 6 s (8 atoms, 7×7×7 k-mesh, 5 steps) to 12 s (4 atoms, 3,718 k-points, 5 steps) on 16 vCPUs (AMD EPYC), summing to 37 s.", "Our DFT code, r²SCAN single point with band energies, 4 runs (8 atoms, 2,000 k-points, spin-polarised): from 8 s (bands at 17 k-points) to 22 s (bands at 571 k-points) on 16 vCPUs (AMD EPYC), summing to 54 s.", "Our DFT code, r²SCAN single point with density of states (8 atoms, 6×6×6 k-mesh, 12×12×12 k-mesh for the density of states, spin-polarised): 10 s on 16 vCPUs (AMD EPYC).", "Our DFT code, r²SCAN+SOC single point with density of states (8 atoms, 6×6×6 k-mesh, 12×12×12 k-mesh for the density of states): 19 s on 16 vCPUs (AMD EPYC).", "Our DFT code, r²SCAN+SOC single point with band energies (8 atoms, 6×6×6 k-mesh, bands at 12 k-points): 26 s on 16 vCPUs (Intel Xeon).", "Together these used 68 vCPU-minutes."]}}